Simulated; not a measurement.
{"series": "Ions by the loss of Cl from MCl3(Me-amd), in the gas", "what_changes": "the central atom, M", "about": "These values are gathered from the members' own records, and the series may have further members that aren't given here. A pair of members is compared in the methods that have both. The methods disagree on it if two put it in opposite orders, each by more than any stated margin, and it's otherwise too close to tell if one is within that margin. Signs are counted likewise. A percentage is null where the mean size is within the margin. Agreement between methods doesn't show that they're right.", "quantities": [{"quantity": "the threshold at 0 K of dissociative attachment, with the electron on what is lost, in eV", "methods_and_checks": ["A threshold is the least energy that an electron has to bring for the parts at rest, with no barrier or resonance calculated, and a negative one means that the step gives out energy. Single points in PySCF, in a triple-zeta basis with diffuse functions (quadruple zeta for CCSD(T)), on ωB97X-D3(BJ) structures, with a shared spin–orbit shift and, unless the value is vertical, zero-point energy. A member may never have been made. Each ion has the lowest form that any start reached. Other isomers weren't searched for, and may lie lower. Thresholds of attachment aren't checked against measurements."], "members": [{"member": "e⁻ + TiCl3(Me-amd) → TiCl2(Me-amd) + Cl⁻", "ωB97M-V": -0.42, "PBE0-D3(BJ)": -0.2, "r²SCAN-D4": 0.13, "B2GP-PLYP-D3(BJ)": 0.04}, {"member": "e⁻ + ZrCl3(Me-amd) → ZrCl2(Me-amd) + Cl⁻", "ωB97M-V": 1.15, "PBE0-D3(BJ)": 1.18, "r²SCAN-D4": 1.22, "B2GP-PLYP-D3(BJ)": 1.32}, {"member": "e⁻ + HfCl3(Me-amd) → HfCl2(Me-amd) + Cl⁻", "ωB97M-V": 1.66, "PBE0-D3(BJ)": 1.63, "r²SCAN-D4": 1.62, "B2GP-PLYP-D3(BJ)": 1.77}, {"member": "e⁻ + SiCl3(Me-amd) → SiCl2(Me-amd) + Cl⁻", "ωB97M-V": 1.11, "PBE0-D3(BJ)": 0.99, "r²SCAN-D4": 0.89, "B2GP-PLYP-D3(BJ)": 1.07}, {"member": "e⁻ + GeCl3(Me-amd) → GeCl2(Me-amd) + Cl⁻", "ωB97M-V": 0.17, "PBE0-D3(BJ)": 0.18, "r²SCAN-D4": 0.09, "B2GP-PLYP-D3(BJ)": 0.26}], "agreement": {"margin": 0.05, "all methods": {"on_each_member's_sign": {"agree": 4, "disagree": 1}, "on_each_pair's_order": {"agree": 8, "disagree": 0, "too_close_to_tell": 2}}, "PBE0-D3(BJ) against ωB97M-V": {"on_each_member's_sign": {"agree": 5, "disagree": 0}, "on_each_pair's_order": {"agree": 9, "disagree": 0, "too_close_to_tell": 1}, "mean_difference": 0.022, "mean_absolute_difference_as_percent_of_the_mean_size": 9.1, "mean_absolute_difference_in_changes_between_members_as_percent_of_their_mean_size": 14.4}, "r²SCAN-D4 against ωB97M-V": {"on_each_member's_sign": {"agree": 4, "disagree": 1}, "on_each_pair's_order": {"agree": 8, "disagree": 0, "too_close_to_tell": 2}, "mean_difference": 0.056, "mean_absolute_difference_as_percent_of_the_mean_size": 21.3, "mean_absolute_difference_in_changes_between_members_as_percent_of_their_mean_size": 32.9}, "B2GP-PLYP-D3(BJ) against ωB97M-V": {"on_each_member's_sign": {"agree": 4, "disagree": 0, "too_close_to_tell": 1}, "on_each_pair's_order": {"agree": 9, "disagree": 0, "too_close_to_tell": 1}, "mean_difference": 0.158, "mean_absolute_difference_as_percent_of_the_mean_size": 19.3, "mean_absolute_difference_in_changes_between_members_as_percent_of_their_mean_size": 21.0}}}, {"quantity": "the threshold at 0 K of dissociative ionisation, in eV", "methods_and_checks": ["A threshold is the least energy that an electron has to bring for the parts at rest, with no barrier or resonance calculated, and a negative one means that the step gives out energy. Single points in PySCF, in a triple-zeta basis with diffuse functions (quadruple zeta for CCSD(T)), on ωB97X-D3(BJ) structures, with a shared spin–orbit shift and, unless the value is vertical, zero-point energy. A member may never have been made. Each ion has the lowest form that any start reached. Other isomers weren't searched for, and may lie lower. The check that follows covers only the members that are marked as within it. On 16 measured thresholds of dissociative ionisation (of halomethanes, three hydrides and three carbonyls), ωB97M-V is off by a mean of 0.25 eV (2.1%), which passes the limit of 3% that was set beforehand, as do its trends."], "members": [{"member": "e⁻ + TiCl3(Me-amd) → TiCl2(Me-amd)⁺ + Cl + 2 e⁻", "ωB97M-V": 10.18, "PBE0-D3(BJ)": 10.11, "r²SCAN-D4": 10.19, "B2GP-PLYP-D3(BJ)": 10.15}, {"member": "e⁻ + ZrCl3(Me-amd) → ZrCl2(Me-amd)⁺ + Cl + 2 e⁻", "ωB97M-V": 10.62, "PBE0-D3(BJ)": 10.52, "r²SCAN-D4": 10.6, "B2GP-PLYP-D3(BJ)": 10.6}, {"member": "e⁻ + HfCl3(Me-amd) → HfCl2(Me-amd)⁺ + Cl + 2 e⁻", "ωB97M-V": 10.66, "PBE0-D3(BJ)": 10.56, "r²SCAN-D4": 10.63, "B2GP-PLYP-D3(BJ)": 10.63}, {"member": "e⁻ + SiCl3(Me-amd) → SiCl2(Me-amd)⁺ + Cl + 2 e⁻", "ωB97M-V": 9.45, "PBE0-D3(BJ)": 9.43, "r²SCAN-D4": 9.47, "B2GP-PLYP-D3(BJ)": 9.37}, {"member": "e⁻ + GeCl3(Me-amd) → GeCl2(Me-amd)⁺ + Cl + 2 e⁻", "ωB97M-V": 9.58, "PBE0-D3(BJ)": 9.56, "r²SCAN-D4": 9.63, "B2GP-PLYP-D3(BJ)": 9.54}], "agreement": {"margin": 0.05, "all methods": {"on_each_member's_sign": {"agree": 5, "disagree": 0}, "on_each_pair's_order": {"agree": 9, "disagree": 0, "too_close_to_tell": 1}}, "PBE0-D3(BJ) against ωB97M-V": {"on_each_member's_sign": {"agree": 5, "disagree": 0}, "on_each_pair's_order": {"agree": 9, "disagree": 0, "too_close_to_tell": 1}, "mean_difference": -0.062, "mean_absolute_difference_as_percent_of_the_mean_size": 0.6, "mean_absolute_difference_in_changes_between_members_as_percent_of_their_mean_size": 6.9}, "r²SCAN-D4 against ωB97M-V": {"on_each_member's_sign": {"agree": 5, "disagree": 0}, "on_each_pair's_order": {"agree": 9, "disagree": 0, "too_close_to_tell": 1}, "mean_difference": 0.006, "mean_absolute_difference_as_percent_of_the_mean_size": 0.3, "mean_absolute_difference_in_changes_between_members_as_percent_of_their_mean_size": 5.8}, "B2GP-PLYP-D3(BJ) against ωB97M-V": {"on_each_member's_sign": {"agree": 5, "disagree": 0}, "on_each_pair's_order": {"agree": 9, "disagree": 0, "too_close_to_tell": 1}, "mean_difference": -0.04, "mean_absolute_difference_as_percent_of_the_mean_size": 0.4, "mean_absolute_difference_in_changes_between_members_as_percent_of_their_mean_size": 3.8}}}, {"quantity": "the threshold at 0 K of dissociative attachment, with the electron on what remains, in eV", "methods_and_checks": ["A threshold is the least energy that an electron has to bring for the parts at rest, with no barrier or resonance calculated, and a negative one means that the step gives out energy. Single points in PySCF, in a triple-zeta basis with diffuse functions (quadruple zeta for CCSD(T)), on ωB97X-D3(BJ) structures, with a shared spin–orbit shift and, unless the value is vertical, zero-point energy. A member may never have been made. Each ion has the lowest form that any start reached. Other isomers weren't searched for, and may lie lower. Thresholds of attachment aren't checked against measurements."], "members": [{"member": "e⁻ + TiCl3(Me-amd) → TiCl2(Me-amd)⁻ + Cl", "note": "ωB97M-V lies 0.31 eV outside the other functionals' range for this value, so the main value is unsure. In smaller compounds of transition metals where it did so, CCSD(T) usually lay towards the others.", "ωB97M-V": 2.31, "PBE0-D3(BJ)": 2.62, "r²SCAN-D4": 3.08, "B2GP-PLYP-D3(BJ)": 2.9}, {"member": "e⁻ + ZrCl3(Me-amd) → ZrCl2(Me-amd)⁻ + Cl", "note": "The methods disagree on the spin of ZrCl2(Me-amd)⁻: the singlet is lower in B2GP-PLYP-D3(BJ), by up to 0.16 eV. The relaxed ZrCl2(Me-amd)⁻ is taken as the triplet in every method.", "ωB97M-V": 4.37, "PBE0-D3(BJ)": 4.28, "r²SCAN-D4": 4.27, "B2GP-PLYP-D3(BJ)": 4.51}, {"member": "e⁻ + HfCl3(Me-amd) → HfCl2(Me-amd)⁻ + Cl", "ωB97M-V": 4.68, "PBE0-D3(BJ)": 4.73, "r²SCAN-D4": 4.78, "B2GP-PLYP-D3(BJ)": 4.67}, {"member": "e⁻ + SiCl3(Me-amd) → SiCl2(Me-amd)⁻ (rearranged) + Cl", "note": "SiCl2(Me-amd)⁻ has 1 stretched or broken Si–N bond (4.08 Å). So this value isn't comparable with an intact ion's.", "ωB97M-V": 2.44, "PBE0-D3(BJ)": 2.54, "r²SCAN-D4": 2.56, "B2GP-PLYP-D3(BJ)": 2.47}, {"member": "e⁻ + GeCl3(Me-amd) → GeCl2(Me-amd)⁻ (rearranged) + Cl", "note": "GeCl2(Me-amd)⁻ has 1 stretched or broken Ge–N bond (4.19 Å). So this value isn't comparable with an intact ion's.", "ωB97M-V": 0.68, "PBE0-D3(BJ)": 0.82, "r²SCAN-D4": 0.8, "B2GP-PLYP-D3(BJ)": 0.78}], "agreement": {"margin": 0.05, "all methods": {"on_each_member's_sign": {"agree": 5, "disagree": 0}, "on_each_pair's_order": {"agree": 9, "disagree": 1}}, "PBE0-D3(BJ) against ωB97M-V": {"on_each_member's_sign": {"agree": 5, "disagree": 0}, "on_each_pair's_order": {"agree": 9, "disagree": 1}, "mean_difference": 0.102, "mean_absolute_difference_as_percent_of_the_mean_size": 4.8, "mean_absolute_difference_in_changes_between_members_as_percent_of_their_mean_size": 8.8}, "r²SCAN-D4 against ωB97M-V": {"on_each_member's_sign": {"agree": 5, "disagree": 0}, "on_each_pair's_order": {"agree": 9, "disagree": 1}, "mean_difference": 0.202, "mean_absolute_difference_as_percent_of_the_mean_size": 8.4, "mean_absolute_difference_in_changes_between_members_as_percent_of_their_mean_size": 17.5}, "B2GP-PLYP-D3(BJ) against ωB97M-V": {"on_each_member's_sign": {"agree": 5, "disagree": 0}, "on_each_pair's_order": {"agree": 9, "disagree": 1}, "mean_difference": 0.17, "mean_absolute_difference_as_percent_of_the_mean_size": 6.0, "mean_absolute_difference_in_changes_between_members_as_percent_of_their_mean_size": 13.0}}}]}